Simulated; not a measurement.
{"formula": "C9H6O4Zn", "space_group": "P2_1/c", "property": "refractive index and optical absorption", "method": {"name": "r²SCAN+rVV10 by independent particles, moved to HSE06's gap, without excitons, local fields, phonons or spin–orbit coupling", "program": "dft", "known_error": "In our tests on 54 crystals with direct gaps over 1.2 eV, it missed the refractive index measured below the gap by 3% on average, while Abbe numbers were about a quarter too high, and absorption near the edge was often only half the measured."}, "notes": ["Local fields, which are strong in a molecule or a molecular ion, would lower the index most along its bonds, and can halve the birefringence, though they hardly changed a carbonate's.", "The onsets share the error of HSE06's gap. In our tests on 150 semiconductors to which it gave 1 to 4 eV, HSE06 missed the measured gap by 0.3 eV on average, and was up to about 1 eV too narrow in ionic ones.", "Coordinates of k are in the reciprocal axes of the conventional cell.", "The remaining notes are on the crystal's structure and ground state.", "The gap in r²SCAN+rVV10 is typically 20 to 30% too narrow, by our tests."], "caution": "The crystal's structure or ground state is in some doubt; see the notes after the results.", "structure": {"cell": {"a": 4.505, "b": 11.424, "c": 15.211, "beta": 93.11}, "sites": [["Zn", "4e", 0.1822, 0.1259, 0.0002], ["H", "4e", -0.1201, 0.5585, 0.0892], ["H", "4e", 0.066, 0.1329, 0.3099], ["H", "4e", 0.0906, 0.7098, 0.764], ["H", "4e", 0.1536, 0.6693, 0.1017], ["H", "4e", 0.2592, 0.0872, 0.5422], ["H", "4e", 0.3399, 0.576, 0.2958], ["C", "4e", 0.048, 0.5967, 0.1348], ["C", "4e", 0.2229, 0.5573, 0.6348], ["C", "4e", 0.2714, 0.6514, 0.7832], ["C", "4e", 0.3147, 0.7526, 0.4314], ["C", "4e", 0.2757, 0.5077, 0.1645], ["C", "4e", 0.3658, 0.5675, 0.7246], ["C", "4e", 0.4113, 0.659, 0.867], ["C", "4e", 0.3638, 0.0799, 0.6078], ["C", "4e", 0.4094, 0.5112, 0.2491], ["O", "4e", 0.0167, 0.1129, 0.8821], ["O", "4e", 0.0663, 0.7036, 0.4147], ["O", "4e", 0.3485, 0.0067, 0.0799], ["O", "4e", 0.4774, 0.7328, 0.5006]], "relaxed_in": "r²SCAN+rVV10", "starting_structure": "a measured one from the Crystallography Open Database"}, "values": {"refractive_index_at_long_wavelengths": 1.8, "electronic_permittivity": 3.24, "refractive_index_at_589_nm": 1.85, "refractive_index_at_589_nm_by_polarisation": {"at 28° from a": 1.75, "along b": 1.79, "at 31° from c": 2.0}, "birefringence_at_long_wavelengths": 0.218, "birefringence_at_589_nm": 0.25, "abbe_number": 20, "onset_of_direct_absorption_at_1_per_μm_eV": 4.28, "onset_above_band_gap_eV": 0.29, "onset_of_direct_absorption_at_10_per_μm_eV": 4.34, "direct_absorption_at_589_nm_per_μm": 0, "efficiency_of_an_ideal_solar_cell_0.5_μm_thick_by_direct_absorption_percent": 0.0}, "ground_state": {"method": "r²SCAN+rVV10", "program": "dft", "energy_above_hull_meV_per_atom": 159, "magnetic_order": "none"}, "notes_on_the_results": {"notes": ["Every transition is moved up by 0.77 eV, which makes the least direct gap 4.28 eV, as in HSE06. The band gap in HSE06 is 3.99 eV, and without phonons nothing is absorbed between the two.", "The transition across r²SCAN+rVV10's least direct gap, at a point near k = (0.5, 0.22, −0.07), is weak: its Kane energy 2|p|²/m is 0.21 eV, as a mean over polarisations. That is summed over the 2 transitions within about 0.03 eV of the lowest. The first transition at that point whose mean Kane energy is 1 eV or more lies 0.09 eV higher. But absorption is strong just above that gap, so the transition across the least direct gap doesn't describe the edge.", "The polarisations' onsets lie close together: their spread, from where one reaches 1 per μm to where all do, is 0.01 eV.", "Up to 11 eV, the mean ε₂, smoothed by 0.1 eV, has peaks of 4.4 at 4.9 eV, 4.6 at 5.4 eV, 1.9 at 6.4 eV and 1.7 at 7.5 eV.", "The remaining notes are on the crystal's structure and ground state.", "Its volume ends 7% smaller than in the measured structure from which it began."]}, "run_times": {"this_property": ["HSE06 single point with band energies (80 atoms, 8 k-points, bands at 5 k-points): 74 s on 32 vCPUs (Intel Xeon).", "r²SCAN+rVV10 single point with independent-particle optics (80 atoms, 24 k-points, 347 bands, k·p interpolation between the k-points): 63 s on 16 vCPUs (AMD EPYC).", "r²SCAN+rVV10 single point with independent-particle optics (80 atoms, 24 k-points, 1 k-point for the optics, 120 empty bands): 53 s on 16 vCPUs (AMD EPYC).", "Together these used 70 vCPU-minutes."]}}